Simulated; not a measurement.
{"formula": "Cu3VTe3S", "space_group": "R3m", "property": "Seebeck coefficient against doping and temperature", "of": {"carriers": "electrons"}, "method": {"name": "Boltzmann equation at a constant relaxation time, on r²SCAN's bands with spin–orbit coupling", "program": "The DFT code and BoltzTraP2 26.3.1", "known_error": "In our tests on 18 doped crystals with gaps under 1 eV in r²SCAN, it missed 76 measured coefficients by 24 μV/K in the median, and nine in ten by under 100."}, "notes": ["BoltzTraP2 interpolated the bands from 168 k-points that symmetry leaves distinct, and misses further points near the edges by about 1 meV.", "The undoped values hang on the gap, and the coefficient above all on the assumption that electrons and holes have the same relaxation time. At 300 K they hold only for a perfect crystal, since a real one's defects can outnumber so few carriers. At 300 K the coefficient can be tens of μV/K off, since the sums count no state over 18 kT from the Fermi level.", "Each mass is that of one parabolic band with as many electrons and the same conductivity or Seebeck coefficient. Those are of the electrons alone, and count the undoped crystal's own among them.", "The values without an axis are for grains of all orientations side by side.", "While one sign of carrier conducts, the coefficient depends on how the relaxation time changes with energy, and not on its length. The second set of values has scattering in proportion to the density of states, which in doped crystals missed measurements by more, nearly always falling short, and sometimes had the wrong sign.", "Doping only moves the Fermi level in the static crystal's bands, which is crude at 10²¹ per cm³. Phonon drag and polarons are left out, and whether the crystal can be so doped or so heated isn't calculated.", "The remaining notes are on the crystal's structure and ground state.", "r²SCAN puts Cu's and Ag's filled d levels too high, so such a compound's gap is typically 0.6 to 1.1 eV too narrow, and can close."], "caution": "Some of these results are doubtful; see the notes after them.", "values": {"net_doping_per_cm3": [1e+18, 1e+19, 1e+20, 1e+21], "seebeck_coefficient_microvolt_per_K": {"300 K": [-687, -489, -295, -131], "600 K": [76, -551, -395, -207], "900 K": [241, 118, -392, -254]}, "seebeck_coefficient_with_scattering_by_density_of_states_microvolt_per_K": {"300 K": [-606, -409, -215, -55], "600 K": [487, 128, -308, -142], "900 K": [288, 321, 191, -188]}, "seebeck_coefficient_by_axis_microvolt_per_K": {"a": {"300 K": [-687, -489, -296, -132], "600 K": [104, -550, -398, -211], "900 K": [238, 120, -396, -259]}, "c": {"300 K": [-686, -488, -294, -129], "600 K": [-2, -553, -388, -198], "900 K": [250, 112, -385, -240]}}, "conductivity_over_relaxation_time_1e18_per_ohm_m_s": {"300 K": [0.013, 0.13, 1.2, 10], "600 K": [0.031, 0.087, 0.83, 7.5], "900 K": [0.44, 0.34, 0.7, 6.2]}, "conductivity_over_relaxation_time_by_axis_1e18_per_ohm_m_s": {"a": {"300 K": [0.013, 0.13, 1.2, 10], "600 K": [0.034, 0.091, 0.86, 7.8], "900 K": [0.48, 0.37, 0.74, 6.6]}, "c": {"300 K": [0.012, 0.12, 1.2, 9.5], "600 K": [0.025, 0.081, 0.78, 6.9], "900 K": [0.35, 0.28, 0.62, 5.5]}}, "undoped_seebeck_coefficient_microvolt_per_K": {"300 K": 587, "600 K": 333, "900 K": 250}, "undoped_seebeck_coefficient_with_scattering_by_density_of_states_microvolt_per_K": {"300 K": 921, "600 K": 444, "900 K": 284}, "undoped_seebeck_coefficient_by_axis_microvolt_per_K": {"a": {"300 K": 625, "600 K": 345, "900 K": 246}, "c": {"300 K": 471, "600 K": 296, "900 K": 260}}, "undoped_conductivity_over_relaxation_time_1e18_per_ohm_m_s": {"300 K": 6.9e-05, "600 K": 0.044, "900 K": 0.46}, "undoped_conductivity_over_relaxation_time_by_axis_1e18_per_ohm_m_s": {"a": {"300 K": 7.8e-05, "600 K": 0.049, "900 K": 0.5}, "c": {"300 K": 5.2e-05, "600 K": 0.032, "900 K": 0.36}}, "undoped_carriers_of_each_sign_per_cm3": {"300 K": 940000000000000.0, "600 K": 7e+17, "900 K": 9e+18}, "fermi_level_above_the_conduction_band_bottom_eV": {"300 K": [-0.14, -0.08, -0.02, 0.06], "600 K": [-0.34, -0.24, -0.12, 0.01], "900 K": [-0.42, -0.38, -0.23, -0.04]}, "conductivity_mass_in_electron_masses": {"300 K": [2.2, 2.3, 2.3, 2.8], "600 K": [3.3, 3.3, 3.4, 3.7], "900 K": [4.2, 4.2, 4.3, 4.5]}, "seebeck_mass_in_electron_masses": {"300 K": [4.5, 4.5, 4.5, 5.1], "600 K": [5.0, 5.0, 5.0, 5.1], "900 K": [5.0, 5.0, 5.0, 5.0]}, "highest_power_factor_over_relaxation_time_1e10_W_per_m_K2_s": {"300 K": 17, "600 K": 32, "900 K": 40}, "doping_at_that_power_factor_per_cm3": {"300 K": 8e+20, "600 K": 1e+21, "900 K": 1e+21}, "seebeck_coefficient_at_that_power_factor_microvolt_per_K": {"300 K": -145, "600 K": -207, "900 K": -254}, "gap_of_these_bands_eV": 0.56}, "structure": {"cell": {"a": 8.055, "c": 10.308}, "sites": [["Cu", "9b", 0.1599, 0.8401, 0], ["V", "3a", 0, 0, 0.1677], ["Te", "9b", 0.1727, 0.8273, 0.2496], ["S", "3a", 0, 0, 0.9538]], "relaxed_in": "r²SCAN", "starting_structure": "a calculated one, made by putting other elements into a structure from the Materials Project or the Crystallography Open Database and relaxing it with the learned potential PET-OMat"}, "ground_state": {"method": "r²SCAN", "program": "dft", "energy_above_hull_meV_per_atom": 3, "magnetic_order": "none"}, "notes_on_the_results": {"notes": ["The undoped crystal's own electrons and holes change the coefficient by 10 μV/K or more up to 10¹⁹ per cm³ at 600 K and up to 10²⁰ at 900 K, and the second set's often at heavier doping and lower temperature too. Those values, of which some even have their sign reversed, hang on the gap, and on giving electrons and holes the same relaxation time. r²SCAN usually makes a gap too narrow. HSE06 gives these bands a gap of 0.99 eV.", "The bands have a gap of 0.56 eV, against a gap of 0.60 eV without spin–orbit coupling.", "Within 0.3 eV of their bottom, the conduction bands have minima at the zone-boundary point k = (0.5, 0, 0.5) (3 valleys), at Γ (one valley, 0.08 eV higher), at the zone-boundary point k = (0, 0.5, 1) (3 valleys, 0.10 eV higher), at a point near k = (0.38, 0.37, 0) (3 valleys, in one spin–orbit branch, 0.22 eV higher) and further off at other points. Here k is in the reciprocal axes of the conventional cell. Valleys with a barrier of under 15 meV between them count as one. Where the coupling parts the spins, a valley that is named for a point may lie beside it.", "The highest power factor is sought among the dopings of 10¹⁷ to 10²¹ per cm³ that give the coefficient the carriers' own sign, and leave the Fermi level within 0.5 eV of the gap. At 600 and 900 K it is still rising at one of those limits."]}, "run_times": {"this_property": ["r²SCAN+SOC single point with band energies, 3 runs (8 atoms, 108 k-points): from 11 s (bands at 22 k-points) to 39 s (bands at 155 k-points) on 16 vCPUs (AMD EPYC), summing to 66 s.", "BoltzTraP2, band interpolation and Boltzmann transport (8 atoms, 16 bands, 168 irreducible k-points): 6 s on 4 vCPUs (AMD EPYC).", "BoltzTraP2, band interpolation and search for valleys (8 atoms, 16 bands, 168 irreducible k-points): 3 s on 4 vCPUs (AMD EPYC).", "Together these used 18 vCPU-minutes."]}}